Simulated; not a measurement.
{"formula": "La2SiO5", "space_group": "P2_1/c", "property": "core-level shift in X-ray photoemission", "of": {"line": "Si 2p", "reference": "silicon, in space group 227"}, "method": {"name": "r²SCAN without spin–orbit coupling, with a core electron taken out of one atom in a supercell of 64 atoms, and the valence electrons relaxed (ΔSCF). Our own script subtracts the reference crystal's result", "program": "VASP 6.6.1, with our DFT code and pydefect 0.10.1 for a charged supercell's images", "known_error": "In our tests on 16 lines of oxides with a gap, 11 shifts were 0.4 to 1.5 eV above the measured ones, by 1.1 on average, and the others, which were Ti's and those of the narrow-gap Bi₂O₂Se, were up to 0.8 below them."}, "notes": ["The hole leaves the supercell charged. The screening part includes a correction of +0.57 eV for its periodic images, with the electrons' permittivity of 3.5 to 3.7 that our DFT code gives in r²SCAN.", "Where Si is bonded to oxygen or fluorine, as here, its line is less sure than usual. In our tests on oxides, a second code's shifts differed from VASP's by 0.3 to 0.5 eV.", "Counted from the valence band's top, as the known error's measurements of such crystals are too, a shift tells as much of that top as of the atom's charge. Counted from the Fermi level, as most spectra are, the line would lie higher by up to that top's real distance from the conduction band. The top is r²SCAN's, whose error differs between kinds of state, so a small shift between two crystals with unlike tops may be the functional's.", "The reference is counted from its valence band's top, so the shift is higher than it would be from its Fermi level, by up to its gap. The reference's hole is corrected for its periodic images, and that is subtracted with it.", "A positive shift is a higher binding energy than the reference's. The initial-state part is from the level's depth in the ground state, and the screening part is positive where the hole is screened less well than in the reference. Satellites, vibrations and surfaces are left out.", "The level's depth is from the crystal's own cell, and the screening part from two runs of the supercell with the same settings, with the hole and without. There the hole's atom is a species of its own, and the others may have softer PAW files.", "The reference was calculated at its measured structure.", "The remaining notes are on the crystal's structure and ground state.", "A crystal with this formula and space group has been made, but this one began from another, predicted structure, and needn't have the same arrangement of atoms.", "The gap in r²SCAN is typically 20 to 30% too narrow, by our tests."], "structure": {"cell": {"a": 4.28, "b": 10.501, "c": 10.494, "beta": 90.72}, "sites": [["La", "4e", 0.2398, 0.0626, 0.139], ["La", "4e", 0.2447, 0.7081, 0.0787], ["Si", "4e", 0.3325, 0.1359, 0.7004], ["O", "4e", 0.2322, 0.2476, 0.2987], ["O", "4e", 0.2336, 0.5137, 0.2216], ["O", "4e", 0.2471, 0.5973, 0.4821], ["O", "4e", 0.2617, 0.1863, 0.5557], ["O", "4e", 0.2928, 0.6339, 0.7675]], "relaxed_in": "r²SCAN", "starting_structure": "a calculated one from the Alexandria database"}, "values": {"binding_energy_from_the_valence_band_top_eV": 98.88, "binding_energy_shift_eV": 0.09, "initial_state_part_eV": -1.85, "screening_part_eV": 1.94, "counted_from": "the valence band's top", "reference_counted_from": "the valence band's top"}, "ground_state": {"method": "r²SCAN", "program": "our DFT code", "energy_above_hull_meV_per_atom": 66, "magnetic_order": "none"}, "notes_on_the_results": {"notes": ["The remaining notes are on the crystal's structure and ground state.", "The crystal lies 66 meV per atom above another structure of this formula, one from the Materials Project in space group P2_1/c too but with its atoms arranged differently."]}, "run_times": {"this_property": ["Our DFT code, r²SCAN DFPT permittivity and Born charges with their ground state (32 atoms, 24 k-points, further k-points of its own for the field's response): 29 s on 16 vCPUs (AMD EPYC).", "pydefect, image-charge correction, 2 runs: 1 to 2 s each on 4 vCPUs (AMD EPYC).", "Our DFT code, r²SCAN DFPT permittivity and Born charges with their ground state (2 atoms, 9×9×9 k-mesh, further k-points of its own for the field's response): 3 s on 4 vCPUs (AMD EPYC).", "Its runs, timed or not, include those on its reference."]}}